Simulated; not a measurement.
{"formula": "CaAu7", "space_group": "Fm-3m", "property": "plasma frequency and Fermi velocity", "method": {"name": "r²SCAN", "program": "The DFT code and BoltzTraP2 26.3.1", "known_error": "In our tests on 28 metals, its plasma frequencies missed the measured ones by 13% in the median and were mostly too high, most of all in the magnets Fe and FeSn, at 1.7 and 2.6 times the measured."}, "notes": ["BoltzTraP2 interpolated the bands from 145 irreducible k-points. The sums over the Fermi surface are at 300 K, without spin–orbit coupling. The plasma frequency is Drude's, unscreened. All electrons are taken to have one mean free path λ, which isn't calculated. Correlations that make electrons heavier are left out."], "values": {"plasma_frequency_eV": 6.88, "rms_fermi_velocity_1e5_m_per_s": 9.06, "resistivity_times_mean_free_path_1e-16_ohm_m2": 10.5}, "structure": {"cell": {"a": 8.383}, "sites": [["Ca", "4a", 0, 0, 0], ["Au", "4b", 0.5, 0.5, 0.5], ["Au", "24d", 0, 0.25, 0.25]], "relaxed_in": "r²SCAN", "starting_structure": "a calculated one from the Alexandria database"}, "ground_state": {"method": "r²SCAN", "program": "dft", "energy_above_hull_meV_per_atom": 107, "magnetic_order": "none"}, "notes_on_the_results": {"notes": ["On their own k-mesh, these sums have 0.41 states per eV and atom at the Fermi level."]}, "run_times": {"this_property": ["r²SCAN single point with band energies, 3 runs (8 atoms, 7×7×7 k-mesh): from 19 s (bands at 29 k-points) to 24 s (bands at 56 k-points) on 4 vCPUs, summing to 66 s.", "r²SCAN single point with band energies, 2 runs (8 atoms, 7×7×7 k-mesh, bands at 320 k-points): 9 to 20 s each on 16 vCPUs.", "BoltzTraP2, band interpolation and Boltzmann transport, 3 runs (8 atoms, 4 bands): from 15 s (145 irreducible k-points) to 16 s (56 irreducible k-points) on 4 vCPUs (AMD EPYC), summing to 47 s.", "Together these used 15 vCPU-minutes."]}}